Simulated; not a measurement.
{"film": "amorphous In–Zn oxide (In:Zn = 1:3)", "defect": "one Cl in place of an O", "series": "Cl atoms in place of O in amorphous In–Zn oxide (In:Zn = 1:3), from site to site", "method": "Plane-wave PAW DFT in our DFT code, at the one k-point (¼, ¼, ¼) and at the film's own fixed lattice. r²SCAN found the structures, with the middle of a smooth cutoff at 330 eV in the searches and then at 540 eV. HSE06, DD-PBE0 and HISS are single points at those structures, at 510 eV. DD-PBE0 has 1/ε∞ = 0.252 of exact exchange, by the film's calculated ε∞, and HISS is a double range-separated hybrid. An even number of electrons was relaxed without spin, and then tested for a lower magnetic state in r²SCAN, but not in the hybrids. \"HSE06, relaxed\" is no single point, but has each structure converged again in HSE06. At each charge DFT relaxed starting structures about the site. Where a first round of those gave a form of the wanted sort, with an even number of electrons, a learned potential proposed more. The lowest form of that sort was taken, which needn't be the lowest in the cell. Where hops were searched, it then settled, step by step, into any lower minimum that it reaches with its charge kept, either over less than 0.2 eV or, if that minimum is no hop away, by a way no higher than its lowest hop. The film wasn't annealed about it. At +1 it's the ion Cl⁻ at the chosen O's site, or within 2.5 Å of it. At −1, r²SCAN searched for a form that traps two further electrons on metals, of which one lies within 4.2 Å of that site or of the ion. Where there is none, or the level (+1/−1) lies over the conduction edge, it's a shallow donor as far as this search shows, and any such trap is at most metastable. Its starts had the ion at or beside its site, so that form and level are for an ion that has had no time to diffuse away. Parting into a neutral vacancy and a distant ion is often lower, and is estimated apart, where both were calculated. That adds the vacancy's formation energy to that of the added ion that is its cell's lowest in r²SCAN, with no interaction or barrier. Charge 0 wasn't searched, since all three traps of one electron that we tested gave it to the band in a larger cell. A formation energy has the Fermi level at the same method's conduction edge, counts Cl from ½Cl₂ and O from ½O₂ at rest, and has Kumagai and Oba's correction for a charge's images. A level (q/q′) is the Fermi level at which those charges' lowest forms tie. Unless they say otherwise, levels are counted from the same method's conduction edge in the perfect cell, with its atoms at rest, so a positive one is in the band. The valence edge is that cell's highest filled level, and a level under it means that the holes would rather be in the band. Two charges' forms may lie at different places, and what is calculated from both then includes the energy of that move. The edges are from a 2×2×2 mesh through Γ. Electrons that spread over more than a quarter of the atoms are the band's, and give no value. Atoms' charges and spins, lengths and harmonic wavenumbers are r²SCAN's, the last with all but the defect's own atoms held. A free energy adds the ideal gases, those atoms' modes and an O₂'s spin states, less the chosen O's three modes for each O of the film that those atoms include or replace, and no other change in the film's vibrations or edges. To see whether the glass itself had relaxed, each of r²SCAN's forms was undone and relaxed, which can miss a gain. A form one hop away wasn't, and may include one. It's the end of a hop that was recorded, and others may end lower. In, Ga and Zn count as bonded to O, F or N within 2.65, 2.35 and 2.5 Å, and to Cl within 0.35 more. Two anions are bonded within 2.1 Å, or 2.3 with Cl. A metal's count of O leaves out an added O₂. Its bond to O is broken or made if it passes that length by 0.15 Å on both sides. Coordinates are in Å from the middle of the defect's anions, or from the O that has most of a lone hole, as are a form's distances to the chosen site and to other forms. The film's change leaves out any atom that is added or taken out, with its bonds.", "film's_making": "The film is modelled by 7 cubic, periodic and stoichiometric cells of 153 atoms, with no surface and no hydrogen of their own. A learned potential cooled each from a melt, at 30 K/ps from 1,900 to 700 K, at no pressure. Most compositions were cooled more slowly, but those like this one then tend to crystallise. 3 more of this film's cells were dropped for beginning to crystallise. r²SCAN relaxed the cells to zero pressure, though a cube keeps a shear stress of about 1 GPa, and aged them: it put a vacancy (neutral, and +2) or a proton at each O, or a hydride beside each metal atom, relaxed, undid that and relaxed again, and kept any form that was over 0.04 eV lower with no O–O or metal–metal bond. A wider search can still find lower ones. A sputtered or ALD film isn't made so, and its structure may differ.", "known_errors": "At 30 sites of ten such defects in three compositions, r²SCAN's search was repeated with up to twice the starts and other random shakes. Of their 55 forms, 51 kept their energy within 0.05 eV. The other four differed by 0.3 to 0.5 eV (20 to 35% of r²SCAN's mean gap), two each way, so a search can miss a lower form. The two that fell were among the five traps beside F or Cl, so the level (+1/−1) may well be too high, there by 0.15 eV. In cells four times as large, relaxed again in r²SCAN at the lower cutoff and with no new search, 55 formation energies moved by 0.13 eV, and 39 levels by 0.12 (root mean squares; both about 9% of that gap). Those of charged added O, of two holes and of two trapped electrons moved by up to 0.5. At the same structures, 16 r²SCAN levels differed in VASP by 0.04 eV, and 47 formation energies by 0.08 (root mean squares; 3 and 6% of that gap). At 15 sites this defect's formation energy at +1 was higher there, by 0.13 eV (9%) on average, for a reason that we haven't traced. From each method's conduction edge, 27 two-electron levels of added O, and of N, F or Cl in an O's place, lay on average 0.60 eV higher in r²SCAN than in the RPA with G₀W₀'s edge, and 0.42 higher in HSE06 (20 and 14% of G₀W₀'s gap). DD-PBE0's and HISS's differed from the RPA's by 2 and 4% of it (root mean squares).", "lab_check": "No energy or level of this defect in an amorphous film was compared with a measurement, so those and their trends with composition are unchecked. In crystals, the enthalpies of making ZnCl₂, GaCl₃ and InCl₃ from their metals' oxides and Cl₂, with O₂ given off, were compared with measured ones, at 298 K and with r²SCAN's harmonic modes. HSE06's were 0.06 eV off for each Cl (a root mean square; 25% of these small enthalpies), within our bar of 0.2 eV, r²SCAN's 28%, DD-PBE0's 24% and HISS's 9%. HSE06's changes between metals were off by 12% of the measured changes, within our bar of 50%. None has dispersion, which would lower these open crystals, so errors may cancel there. HSE06's gap of amorphous InGaZnO₄ is 21% under measured ones, and DD-PBE0's and HISS's are 8 to 9% over.", "cell": {"atoms": "In18 Zn54 O81", "side_Å": 12.39, "film's_density_g/cm³": 6.03}, "site": "cell 3, site 77 (In2Zn2), an O that was chosen at random, apart from its cell's others", "that_O_in_the_perfect_film": {"its_metals_(and_how_many_O_each_has)": "Zn at 1.92 Å (4 O), Zn at 2.15 Å (5 O), In at 2.17 Å (5 O), In at 2.43 Å (6 O)", "Bader_charge_e": -1.28, "electron's_potential_energy_over_the_mean_at_O_eV": 0.11, "atoms_within_3.5_Å_of_it_xyz": "O 0.00 0.00 0.00; Zn -0.23 -0.65 1.79; Zn -2.07 -0.58 -0.14; In 1.43 -1.32 -0.94; In 1.85 1.26 0.93; Zn -0.82 2.44 -0.18; O -2.41 1.43 0.17; O 0.86 0.69 2.67; O 2.73 -0.72 0.63; O 1.23 0.01 -2.62; O -1.96 -1.06 -2.12; Zn -0.68 0.07 -3.09; O 0.33 -3.05 -0.90; O 0.71 3.01 1.05; O 0.53 -2.35 2.30; O -2.11 -2.60 0.29; Zn -0.42 -3.31 0.95; O 0.27 3.04 -1.70"}, "cell's_gap_eV": {"r²SCAN": 0.96, "HSE06": 2.08, "DD-PBE0": 2.78, "HISS": 2.95, "HSE06, relaxed": 2.13}, "calculated_static_permittivity_in_the_correction": 13.3, "charges": [{"charge": "+1", "starting_structures": "25", "it_is": "a chloride ion", "its_anions": [{"atom": "Cl", "its_metals_(and_how_many_O_each_has)": "Zn at 2.30 Å (4 O), In at 2.60 Å (4 O), In at 2.62 Å (5 O), Zn at 2.77 Å (4 O)", "Bader_charge_e": -0.66}], "from_the_chosen_site_Å": 0.32, "film's_change": {"furthest_move": "Zn by 1.71 Å", "move_over_0.5_Å": "7 Zn and 9 O", "bonds_broken": "7 Zn–O", "bonds_made": "1 In–O and 11 Zn–O"}, "atoms_within_3.5_Å_xyz": "Cl 0.00 0.00 0.00; Zn -2.19 -0.64 -0.25; In 1.85 -1.30 -1.29; In 2.06 1.36 0.88; Zn -0.79 2.64 -0.33; O -2.36 1.58 0.10; O 1.13 0.55 2.64; O 2.99 -0.38 0.15; O 1.37 0.16 -2.76; Zn -0.10 -2.99 0.81; O -1.91 -0.94 -2.27; O 0.60 -2.92 -1.07; O -1.88 -2.60 0.09; Zn -0.56 0.22 -3.18; O 0.77 2.99 1.00; O 0.90 -2.39 2.30; Zn -0.03 -1.07 3.33", "its_own_atoms'_wavenumbers_cm⁻¹": [305, 227, 119], "formation_energy_eV": {"r²SCAN": 0.98, "HSE06": 1.32, "DD-PBE0": 1.63, "HISS": 1.81, "HSE06, relaxed": 1.36}, "of_which_the_images'_correction_in_r²SCAN_eV": 0.05, "to_add_for_a_free_energy_eV": {"against": "1 bar of Cl₂ and 0.2 bar of O₂"}}, {"charge": "−1", "starting_structures": "39, of which 39 shared their charge with a band, or had no bond to hold it", "no_form": "r²SCAN found none here, and the hybrids weren't tried."}], "levels_from_the_conduction_edge_eV": "None was found: in r²SCAN no form kept further electrons at the defect, so there it's probably a shallow donor.", "formation_energy_of_this_site's_bare_vacancy,_before_any_settling_elsewhere,_by_charge_eV": {"+2": {"r²SCAN": 2.88, "HSE06": 3.07, "DD-PBE0": 3.71, "HISS": 4.08, "HSE06, relaxed": 3.11}, "0": {"r²SCAN": 3.41, "HSE06": 3.2, "DD-PBE0": 3.23, "HISS": 3.64, "HSE06, relaxed": 3.2}}, "energy_of_filling_it_from_½Cl₂,_with_electrons_at_the_conduction_edge_eV": {"from charge 0 to +1": {"r²SCAN": -2.42, "HSE06": -1.88, "DD-PBE0": -1.6, "HISS": -1.83, "HSE06, relaxed": -1.84}, "from charge +2 to +1": {"r²SCAN": -1.89, "HSE06": -1.75, "DD-PBE0": -2.09, "HISS": -2.27, "HSE06, relaxed": -1.75}}, "if_it_parts_into_that_vacancy_and_a_distant_ion": {"added_ions_compared_in_this_cell": 1, "formation_energy_of_the_lowest_at_−1_eV": {"r²SCAN": -0.29, "HSE06": -0.17, "DD-PBE0": -0.51, "HISS": -0.75, "HSE06, relaxed": -0.19}, "its_sum_with_the_neutral_vacancy's_eV": {"r²SCAN": 3.12, "HSE06": 3.03, "DD-PBE0": 2.72, "HISS": 2.9, "HSE06, relaxed": 3.01}, "level_(+1/−1)_with_that_sum,_from_the_conduction_edge_eV": {"r²SCAN": 1.07, "HSE06": 0.86, "DD-PBE0": 0.55, "HISS": 0.54, "HSE06, relaxed": 0.83}, "note": "The bare vacancy is shallow in r²SCAN, so the band may take its electrons."}, "notes": ["At charge +1, this is the form into which it settled while its hops were searched, 0.27 eV under the first search's lowest in r²SCAN. ", "At charge +1, the film doesn't go back once the defect is undone, but in r²SCAN stays 0.31 eV over where it began."], "note_on_the_runs": "A run of rough relaxations has up to four, with the time of all and the steps of the longest.", "run_times": ["rough r²SCAN relaxations of a search, in our DFT code, 26 runs (153 atoms): 57 to 1,046 s each on 4 vCPUs (AMD EPYC, Intel Xeon).", "relaxations with a learned potential, and not DFT (153 atoms): 6 s on one shared H100.", "r²SCAN relaxation and single point, in our DFT code, 3 runs (153 atoms): 134 to 460 s each on 8 vCPUs (AMD EPYC, Intel Xeon).", "single points in HSE06, DD-PBE0, HISS, with the search for lower states, in our DFT code (153 atoms): 523 s on 16 vCPUs (AMD EPYC).", "HSE06 relaxation and single point, in our DFT code (153 atoms): 1,048 s on 16 vCPUs (Intel Xeon).", "r²SCAN force constants by finite differences, in our DFT code, 3 runs (153 atoms): 181 to 629 s each on 8 vCPUs (AMD EPYC, Intel Xeon).", "the molecule Cl₂ in each method, with its modes, in our DFT code (2 atoms): 154 s on 8 vCPUs (AMD EPYC).", "the molecule O₂ in each method, in our DFT code (2 atoms): 72 s on one H200.", "single points in HSE06, DD-PBE0, HISS, with the search for lower states, in our DFT code (153 atoms): 40 s on one H100.", "HSE06 relaxation and single point, in our DFT code (153 atoms): 20 s on one H100.", "rough r²SCAN relaxations of a search, in our DFT code (153 atoms): 44 s on 8 vCPUs (AMD EPYC).", "r²SCAN relaxation and single point, in our DFT code (153 atoms): 11 s on one H200.", "single points in HSE06, DD-PBE0, HISS, with the search for lower states, in our DFT code (153 atoms): 33 s on one H200.", "HSE06 relaxation and single point, in our DFT code (153 atoms): 17 s on one H200.", "single points in r²SCAN, HSE06, DD-PBE0, HISS, with the search for lower states, in our DFT code (153 atoms): 92 s on one H200.", "single points in HSE06, with the search for lower states, in our DFT code (153 atoms): 29 s on one H200."]}